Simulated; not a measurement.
{"formula": "Li2SnGeBr6", "space_group": "R3", "property": "spin–orbit splittings at the band edges", "method": {"name": "r²SCAN with spin–orbit coupling", "program": "dft", "known_error": "In our tests on 11 semiconductors with no atom heavier than tellurium, r²SCAN's split-off energies were typically 5% under the measured ones (in Carrier and Wei, arXiv:cond-mat/0403409), while its gaps are usually too narrow, and its spin splittings have had only one test against measurement (Sakano et al., arXiv:1205.3005)."}, "notes": ["The bands, and so the gap, were made self-consistent with spin–orbit coupling, with no atom moved.", "Coordinates of k are in the reciprocal axes of the conventional cell.", "The remaining notes are on the crystal's structure and ground state.", "The gap of a halide in r²SCAN+rVV10 is typically 25 to 35% too narrow, by our tests."], "structure": {"cell": {"a": 7.148, "c": 19.226}, "sites": [["Li", "3a", 0, 0, 0], ["Li", "3a", 0, 0, 0.4879], ["Sn", "3a", 0, 0, 0.1811], ["Ge", "3a", 0, 0, 0.669], ["Br", "9b", 0.0108, 0.3885, 0.7563], ["Br", "9b", 0.0116, 0.599, 0.2569]], "relaxed_in": "r²SCAN+rVV10", "starting_structure": "a calculated one from the Alexandria database"}, "values": {"r²SCAN_gap_without_the_coupling_eV": 3.18, "r²SCAN_gap_with_the_coupling_eV": 3.09, "valence_top_at": "near k = (0.03, 0, 0.03)", "conduction_bottom_at": "near k = (0.31, −0.25, 0.43)", "valence_spin_splitting_meV": 16, "valence_spin_splitting_coefficient_α_eV_Å": 0.28, "conduction_spin_splitting_meV": 81}, "ground_state": {"method": "r²SCAN+rVV10", "program": "dft", "energy_above_hull_meV_per_atom": 24, "magnetic_order": "none"}, "notes_on_the_results": {"notes": ["Without the coupling, neither edge is a threefold level that lies clear of the other bands, so no split-off energy is given.", "Spins at the valence edge: the band's two branches lie 16 meV apart. The edge lies 0.030 Å⁻¹ from Γ, where time reversal makes them meet, and 4.9 meV higher than the band there. Near Γ they part by 2αk, with a linear coefficient α of 0.28 eV Å across [0 0 1] and next to nothing along it. The spins circle round the point at right angles to k, in Rashba's pattern. Their component along any one axis makes up at most 50% of their squared length, with each direction of k weighted by its splitting squared. Rashba's pattern makes up 98% of the spins' squared length, with the same weights.", "Spins at the conduction edge: the band's two branches lie 81 meV apart. The edge is a valley away from the k-points at which time reversal makes them meet, so it has no linear coefficient. Of such points the band comes nearest to the edge at Γ, 29 meV higher, near which its branches part by 2αk, with α of 0.46 eV Å along [0 0 1] and 0.42 across it."]}, "run_times": {"this_property": ["r²SCAN single point, 2 runs (10 atoms): 10 s (50 k-points) and 24 s (162 k-points) on 4 vCPUs (Intel Xeon).", "r²SCAN single point with band energies, 3 runs (10 atoms, 50 k-points): from 13 s (bands at 22 k-points) to 33 s (bands at 32 k-points) on 4 vCPUs (Intel Xeon), summing to 62 s.", "r²SCAN+SOC single point with band energies (10 atoms, 50 k-points, with a search for the band edges over many further k-points): 28 s on 16 vCPUs (Intel Xeon).", "Together these used 14 vCPU-minutes."]}}